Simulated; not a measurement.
{"formula": "LuPd", "space_group": "Pm-3m", "property": "formation and cohesive energy", "units": {"formation energy": "eV per atom", "cohesive energy": "eV per atom"}, "notes": ["The measured volume is a single paper's, mostly at room temperature, and other papers' can differ from it by 1 or 2%.", "These energies are for 0 K, without zero-point motion, and without spin–orbit coupling unless their method names it.", "The starting structure is a measured one from the Crystallography Open Database, with 2 atoms in the primitive cell.", "Each ground state has the lowest of a few collinear magnetic orders, which needn't be the real crystal's.", "A method without structure_from relaxed the crystal itself. Its time sums all of its runs on this crystal, with any search of magnetic orders. A method with structure_from starts from that ground state, whose runs its time leaves out, and so does one with relaxed_again_from, which then relaxes the crystal by its own method. Runs on elements and free atoms, which many crystals share, are mostly left out too. Machines differ, so like runs' times can differ severalfold. K-points are counted before symmetry."], "calculated": {"learned potentials": [{"method": "MACE-MPA-0 (a learned potential that was trained on PBE), at its own relaxed structure and not DFT's", "program": "UPET 0.3.1; MACE 0.3.16; ASE 3.30", "values": {"formation energy": -0.975}, "vCPU_hours": 0.33, "longest_run": "The learned potentials MACE-MPA-0, PET-MAD, PET-OMat and PET-OMATPES, relaxation in each (36 atoms): 48 s on 4 vCPUs (AMD EPYC)", "time_is_shared_with": ["PET-MAD", "PET-OMATPES", "PET-OMat"]}, {"method": "PET-MAD (a learned potential that was trained on r²SCAN), at its own relaxed structure and not DFT's", "program": "UPET 0.3.1; MACE 0.3.16; ASE 3.30", "values": {"formation energy": -0.949}, "vCPU_hours": 0.33, "longest_run": "The learned potentials MACE-MPA-0, PET-MAD, PET-OMat and PET-OMATPES, relaxation in each (36 atoms): 48 s on 4 vCPUs (AMD EPYC)", "time_is_shared_with": ["PET-OMATPES", "PET-OMat", "MACE-MPA-0"]}, {"method": "PET-OMat (a learned potential that was trained on PBE), at its own relaxed structure and not DFT's", "program": "UPET 0.3.1; MACE 0.3.16; ASE 3.30", "values": {"formation energy": -0.966}, "vCPU_hours": 0.33, "longest_run": "The learned potentials MACE-MPA-0, PET-MAD, PET-OMat and PET-OMATPES, relaxation in each (36 atoms): 48 s on 4 vCPUs (AMD EPYC)", "time_is_shared_with": ["PET-MAD", "PET-OMATPES", "MACE-MPA-0"]}, {"method": "PET-OMATPES (a learned potential that was trained on r²SCAN), at its own relaxed structure and not DFT's", "program": "UPET 0.3.1; MACE 0.3.16; ASE 3.30", "values": {"formation energy": -0.998}, "vCPU_hours": 0.33, "longest_run": "The learned potentials MACE-MPA-0, PET-MAD, PET-OMat and PET-OMATPES, relaxation in each (36 atoms): 48 s on 4 vCPUs (AMD EPYC)", "time_is_shared_with": ["PET-MAD", "PET-OMat", "MACE-MPA-0"]}], "the local density approximation": [{"method": "LDA", "program": "our DFT code", "notes": ["Its PAW files were made for PBE, and in tests two programs' LDA formation energies typically differed by 0.01 eV per atom, and by 0.02 in oxides."], "values": {"formation energy": -0.927}, "volume_above_measured_percent": -6.3, "magnetic_order": "none", "vCPU_hours": 0.027, "longest_run": "Our DFT code, LDA relaxation (2 atoms, 5,488 k-points, 5 steps): 6 s on 4 vCPUs (AMD EPYC)"}], "GGAs": [{"method": "AM05", "program": "VASP 6.6.1", "values": {"formation energy": -0.881}, "volume_above_measured_percent": -2.3, "magnetic_order": "none"}, {"method": "BLYP", "program": "our DFT code", "notes": ["Its formation energy is from hcp Lu (space group P6_3/mmc) and fcc Pd (space group Fm-3m, ferromagnetic in BLYP, unlike the real metal)."], "values": {"formation energy": -0.981}, "volume_above_measured_percent": 6.4, "magnetic_order": "none", "vCPU_hours": 0.026, "longest_run": "Our DFT code, BLYP relaxation (2 atoms, 2,916 k-points, 5 steps): 5 s on 4 vCPUs (AMD EPYC)"}, {"method": "PBE", "program": "VASP 6.6.1", "notes": ["Its formation energy is from hcp Lu (space group P6_3/mmc) and fcc Pd (space group Fm-3m, ferromagnetic in PBE, unlike the real metal)."], "values": {"formation energy": -0.907}, "volume_above_measured_percent": 2.5, "magnetic_order": "none"}, {"method": "PBE", "program": "our DFT code", "values": {"formation energy": -0.91}, "volume_above_measured_percent": 2.1, "magnetic_order": "none", "vCPU_hours": 0.026, "longest_run": "Our DFT code, PBE relaxation (2 atoms, 5,324 k-points, 5 steps): 5 s on 4 vCPUs (AMD EPYC)"}, {"method": "PBEsol", "program": "our DFT code", "values": {"formation energy": -0.908}, "volume_above_measured_percent": -2.9, "magnetic_order": "none", "vCPU_hours": 0.026, "longest_run": "Our DFT code, PBEsol relaxation (2 atoms, 5,488 k-points, 5 steps): 6 s on 4 vCPUs (AMD EPYC)"}, {"method": "PBEsol", "program": "VASP 6.6.1", "values": {"formation energy": -0.903}, "volume_above_measured_percent": -2.4, "magnetic_order": "none", "notes_on_the_results": {"notes": ["Its formation energy is from hcp Lu (space group P6_3/mmc) and fcc Pd (space group Fm-3m, ferromagnetic in PBEsol, unlike the real metal)."]}}, {"method": "revPBE", "program": "our DFT code", "values": {"formation energy": -0.902}, "volume_above_measured_percent": 4.5, "magnetic_order": "none", "vCPU_hours": 0.027, "longest_run": "Our DFT code, revPBE relaxation (2 atoms, 5,324 k-points, 5 steps): 6 s on 4 vCPUs (AMD EPYC)", "notes_on_the_results": {"notes": ["Its formation energy is from hcp Lu (space group P6_3/mmc) and fcc Pd (space group Fm-3m, ferromagnetic in revPBE, unlike the real metal)."]}}, {"method": "RPBE", "program": "our DFT code", "notes": ["Its formation energy is from hcp Lu (space group P6_3/mmc) and fcc Pd (space group Fm-3m, ferromagnetic in RPBE, unlike the real metal)."], "values": {"formation energy": -0.898}, "volume_above_measured_percent": 5.5, "magnetic_order": "none", "vCPU_hours": 0.024, "longest_run": "Our DFT code, RPBE relaxation (2 atoms, 5,324 k-points, 5 steps): 5 s on 4 vCPUs (AMD EPYC)"}], "GGAs with dispersion forces": [{"method": "BEEF-vdW", "program": "VASP 6.6.1", "notes": ["Its formation energy is from hcp Lu (space group P6_3/mmc) and fcc Pd (space group Fm-3m, ferromagnetic in BEEF-vdW, unlike the real metal)."], "values": {"formation energy": -0.9}, "volume_above_measured_percent": 4.1, "magnetic_order": "none"}, {"method": "optB86b-vdW", "program": "VASP 6.6.1", "values": {"formation energy": -0.93}, "volume_above_measured_percent": -1.1, "magnetic_order": "none", "notes_on_the_results": {"notes": ["Its formation energy is from hcp Lu (space group P6_3/mmc) and fcc Pd (space group Fm-3m, ferromagnetic in optB86b-vdW, unlike the real metal)."]}}, {"method": "optB88-vdW", "program": "VASP 6.6.1", "values": {"formation energy": -0.961}, "volume_above_measured_percent": 0.6, "magnetic_order": "none", "notes_on_the_results": {"notes": ["Its formation energy is from hcp Lu (space group P6_3/mmc) and fcc Pd (space group Fm-3m, ferromagnetic in optB88-vdW, unlike the real metal)."]}}, {"method": "PBE+D3", "program": "our DFT code", "values": {"formation energy": -0.904}, "volume_above_measured_percent": -1.9, "magnetic_order": "none", "vCPU_hours": 0.027, "longest_run": "Our DFT code, PBE+D3 relaxation (2 atoms, 5,488 k-points, 5 steps): 6 s on 4 vCPUs (AMD EPYC)"}, {"method": "rev-vdW-DF2", "program": "VASP 6.6.1", "values": {"formation energy": -0.929}, "volume_above_measured_percent": -0.6, "magnetic_order": "none", "notes_on_the_results": {"notes": ["Its formation energy is from hcp Lu (space group P6_3/mmc) and fcc Pd (space group Fm-3m, ferromagnetic in rev-vdW-DF2, unlike the real metal)."]}}, {"method": "revPBE+D3", "program": "our DFT code", "values": {"formation energy": -0.879}, "volume_above_measured_percent": -3.2, "magnetic_order": "none", "vCPU_hours": 0.029, "longest_run": "Our DFT code, revPBE+D3 relaxation (2 atoms, 5,488 k-points, 5 steps): 6 s on 4 vCPUs (AMD EPYC)"}, {"method": "rVV10", "program": "VASP 6.6.1", "values": {"formation energy": -0.916}, "volume_above_measured_percent": 3.3, "magnetic_order": "none", "notes_on_the_results": {"notes": ["Its formation energy is from hcp Lu (space group P6_3/mmc) and fcc Pd (space group Fm-3m, ferromagnetic in rVV10, unlike the real metal)."]}}, {"method": "vdW-DF-cx", "program": "VASP 6.6.1", "values": {"formation energy": -0.92}, "volume_above_measured_percent": -2.5, "magnetic_order": "none"}, {"method": "vdW-DF2", "program": "VASP 6.6.1", "values": {"formation energy": -0.952}, "volume_above_measured_percent": 9.3, "magnetic_order": "none", "notes_on_the_results": {"notes": ["Its formation energy is from hcp Lu (space group P6_3/mmc) and fcc Pd (space group Fm-3m, ferromagnetic in vdW-DF2, unlike the real metal)."]}}, {"method": "vdW-DF3-opt2", "program": "VASP 6.6.1", "values": {"formation energy": -0.928}, "volume_above_measured_percent": -1.0, "magnetic_order": "none", "notes_on_the_results": {"notes": ["Its formation energy is from hcp Lu (space group P6_3/mmc) and fcc Pd (space group Fm-3m, ferromagnetic in vdW-DF3-opt2, unlike the real metal)."]}}, {"method": "BEEF-vdW, with its ensemble's spread", "program": "VASP 6.6.1", "relaxed_again_from": "r²SCAN", "uncertainty_of_the_calculation": {"formation energy": 0.09}, "values": {"formation energy": -0.9}}], "meta-GGAs": [{"method": "LAK", "program": "VASP 6.6.1", "notes": ["Its formation energy is from hcp Lu (space group P6_3/mmc, ferromagnetic in LAK, unlike the real metal) and fcc Pd (space group Fm-3m, ferromagnetic in LAK, unlike the real metal)."], "values": {"formation energy": -0.813}, "volume_above_measured_percent": 5.0, "magnetic_order": "none"}, {"method": "MS2", "program": "VASP 6.6.1", "values": {"formation energy": -0.872}, "volume_above_measured_percent": -1.6, "magnetic_order": "none", "notes_on_the_results": {"notes": ["Its formation energy is from hcp Lu (space group P6_3/mmc) and fcc Pd (space group Fm-3m, ferromagnetic in MS2, unlike the real metal)."]}}, {"method": "OFR2", "program": "VASP 6.6.1", "notes": ["In our tests this functional took one or more elements, which it isn't run on, to energies that seem too low by over 0.1 eV per atom. A compound could do the same."], "values": {"formation energy": -0.906}, "volume_above_measured_percent": -2.3, "magnetic_order": "none", "notes_on_the_results": {"notes": ["Its formation energy is from hcp Lu (space group P6_3/mmc) and fcc Pd (space group Fm-3m, ferromagnetic in OFR2, unlike the real metal)."]}}, {"method": "r²SCAN", "program": "our DFT code", "values": {"formation energy": -0.941, "cohesive energy": 5.16}, "volume_above_measured_percent": -0.5, "magnetic_order": "none", "vCPU_hours": 0.028, "longest_run": "Our DFT code, r²SCAN relaxation (2 atoms, 5,324 k-points, 5 steps): 7 s on 4 vCPUs (AMD EPYC)", "notes_on_the_results": {"notes": ["Its formation energy is from hcp Lu (space group P6_3/mmc, ferromagnetic in r²SCAN, unlike the real metal; the moments lower it by about 25 meV per atom) and fcc Pd (space group Fm-3m, ferromagnetic in r²SCAN, unlike the real metal; the moments lower it by about 10 meV per atom)."]}}, {"method": "r²SCAN", "program": "VASP 6.6.1", "values": {"formation energy": -0.935, "cohesive energy": 5.14}, "volume_above_measured_percent": 0.1, "magnetic_order": "none", "notes_on_the_results": {"notes": ["Its formation energy is from hcp Lu (space group P6_3/mmc, ferromagnetic in r²SCAN, unlike the real metal; the moments lower it by about 25 meV per atom) and fcc Pd (space group Fm-3m, ferromagnetic in r²SCAN, unlike the real metal; the moments lower it by about 10 meV per atom)."]}}, {"method": "r²SCAN", "program": "ABINIT 10.8.3", "values": {"formation energy": -0.924}, "volume_above_measured_percent": 0.5, "magnetic_order": "none", "notes_on_the_results": {"notes": ["Its formation energy is from hcp Lu (space group P6_3/mmc) and fcc Pd (space group Fm-3m, ferromagnetic in r²SCAN, unlike the real metal; the moments lower it by about 10 meV per atom)."]}}, {"method": "r²SCAN+D3", "program": "our DFT code", "values": {"formation energy": -0.944}, "volume_above_measured_percent": -2.3, "magnetic_order": "none", "vCPU_hours": 0.031, "longest_run": "Our DFT code, r²SCAN+D3 relaxation (2 atoms, 5,488 k-points, 5 steps): 7 s on 4 vCPUs (AMD EPYC)", "notes_on_the_results": {"notes": ["Its formation energy is from hcp Lu (space group P6_3/mmc, ferromagnetic in r²SCAN+D3, unlike the real metal; the moments lower it by about 25 meV per atom) and fcc Pd (space group Fm-3m, ferromagnetic in r²SCAN+D3, unlike the real metal; the moments lower it by about 10 meV per atom)."]}}, {"method": "r²SCAN+D4", "program": "our DFT code", "values": {"formation energy": -0.934}, "volume_above_measured_percent": -1.2, "magnetic_order": "none", "vCPU_hours": 0.029, "longest_run": "Our DFT code, r²SCAN+D4 relaxation (2 atoms, 5,324 k-points, 5 steps): 7 s on 4 vCPUs (AMD EPYC)", "notes_on_the_results": {"notes": ["Its formation energy is from hcp Lu (space group P6_3/mmc, ferromagnetic in r²SCAN+D4, unlike the real metal; the moments lower it by about 25 meV per atom) and fcc Pd (space group Fm-3m, ferromagnetic in r²SCAN+D4, unlike the real metal; the moments lower it by about 10 meV per atom)."]}}, {"method": "r²SCAN+rVV10", "program": "our DFT code", "values": {"formation energy": -0.944, "cohesive energy": 5.46}, "volume_above_measured_percent": -2.0, "magnetic_order": "none", "vCPU_hours": 0.032, "longest_run": "Our DFT code, r²SCAN+rVV10 relaxation (2 atoms, 5,488 k-points, 5 steps): 8 s on 4 vCPUs (AMD EPYC)", "notes_on_the_results": {"notes": ["Its formation energy is from hcp Lu (space group P6_3/mmc, ferromagnetic in r²SCAN+rVV10, unlike the real metal; the moments lower it by about 25 meV per atom) and fcc Pd (space group Fm-3m, ferromagnetic in r²SCAN+rVV10, unlike the real metal; the moments lower it by about 10 meV per atom)."]}}, {"method": "SCAN", "program": "VASP 6.6.1", "notes": ["Its formation energy is from hcp Lu (space group P6_3/mmc, ferromagnetic in SCAN, unlike the real metal) and fcc Pd (space group Fm-3m, ferromagnetic in SCAN, unlike the real metal)."], "values": {"formation energy": -1.005}, "volume_above_measured_percent": -2.7, "magnetic_order": "none"}], "hybrid functionals": [{"method": "B3LYP", "program": "our DFT code", "values": {"formation energy": -1.085}, "volume_above_measured_percent": 5.2, "magnetic_order": "none", "vCPU_hours": 1.8, "longest_run": "Our DFT code, B3LYP relaxation (2 atoms, 1,024 k-points, 5 steps): 3.2 min on 16 vCPUs (AMD EPYC)", "notes_on_the_results": {"notes": ["Its formation energy is from hcp Lu (space group P6_3/mmc, ferromagnetic in the lowest state that our search found in B3LYP, unlike the real metal) and fcc Pd (space group Fm-3m, ferromagnetic in the lowest state that our search found in B3LYP, unlike the real metal)."]}}, {"method": "HSE06", "program": "our DFT code", "notes": ["Its formation energy is from hcp Lu (space group P6_3/mmc, ferromagnetic in the lowest state that our search found in HSE06, unlike the real metal; the moments lower it by about 45 meV per atom) and fcc Pd (space group Fm-3m, ferromagnetic in the lowest state that our search found in HSE06, unlike the real metal; the moments lower it by about 50 meV per atom)."], "values": {"formation energy": -1.008}, "volume_above_measured_percent": 1.8, "magnetic_order": "none", "vCPU_hours": 1.4, "longest_run": "Our DFT code, HSE06 relaxation (2 atoms, 1,024 k-points, 5 steps): 3.0 min on 16 vCPUs (AMD EPYC)"}, {"method": "HSE06", "program": "VASP 6.6.1", "notes": ["Its formation energy is from hcp Lu (space group P6_3/mmc, ferromagnetic in the lowest state that our search found in HSE06, unlike the real metal; the moments lower it by about 45 meV per atom) and fcc Pd (space group Fm-3m, ferromagnetic in the lowest state that our search found in HSE06, unlike the real metal; the moments lower it by about 50 meV per atom)."], "values": {"formation energy": -1.002}, "volume_above_measured_percent": 1.8, "magnetic_order": "ferromagnetic, too faint to trust"}, {"method": "HSE06+D3", "program": "our DFT code", "values": {"formation energy": -1.029}, "volume_above_measured_percent": -3.8, "magnetic_order": "none", "vCPU_hours": 2.5, "longest_run": "Our DFT code, HSE06+D3 relaxation (2 atoms, 1,024 k-points, 5 steps): 3.8 min on 16 vCPUs (Intel Xeon)", "notes_on_the_results": {"notes": ["Its formation energy is from hcp Lu (space group P6_3/mmc, ferromagnetic in the lowest state that our search found in HSE06+D3, unlike the real metal; the moments lower it by about 45 meV per atom) and fcc Pd (space group Fm-3m, ferromagnetic in the lowest state that our search found in HSE06+D3, unlike the real metal; the moments lower it by about 50 meV per atom)."]}}, {"method": "HSEsol", "program": "our DFT code", "values": {"formation energy": -1.022}, "volume_above_measured_percent": -1.6, "magnetic_order": "none", "vCPU_hours": 1.1, "longest_run": "Our DFT code, HSEsol single point (2 atoms, 1,024 k-points, spin-polarised): 90 s on 16 vCPUs (AMD EPYC)", "notes_on_the_results": {"notes": ["Its formation energy is from hcp Lu (space group P6_3/mmc, ferromagnetic in the lowest state that our search found in HSEsol, unlike the real metal) and fcc Pd (space group Fm-3m, ferromagnetic in the lowest state that our search found in HSEsol, unlike the real metal)."]}}, {"method": "PBE0", "program": "our DFT code", "values": {"formation energy": -1.013}, "volume_above_measured_percent": 1.7, "magnetic_order": "none", "vCPU_hours": 1.8, "longest_run": "Our DFT code, PBE0 relaxation (2 atoms, 1,024 k-points, 5 steps): 3.6 min on 16 vCPUs (AMD EPYC)", "notes_on_the_results": {"notes": ["Its formation energy is from hcp Lu (space group P6_3/mmc, ferromagnetic in the lowest state that our search found in PBE0, unlike the real metal) and fcc Pd (space group Fm-3m, ferromagnetic in the lowest state that our search found in PBE0, unlike the real metal)."]}}, {"method": "r²SCAN0", "program": "our DFT code", "values": {"formation energy": -1.034}, "volume_above_measured_percent": 0.2, "magnetic_order": "none", "vCPU_hours": 1.2, "longest_run": "Our DFT code, r²SCAN0 relaxation (2 atoms, 1,024 k-points, 4 steps): 84 s on 16 vCPUs (AMD EPYC)", "notes_on_the_results": {"notes": ["Its formation energy is from hcp Lu (space group P6_3/mmc, ferromagnetic in the lowest state that our search found in r²SCAN0, unlike the real metal) and fcc Pd (space group Fm-3m, ferromagnetic in the lowest state that our search found in r²SCAN0, unlike the real metal)."]}}, {"method": "r²SCANh", "program": "our DFT code", "values": {"formation energy": -0.981}, "volume_above_measured_percent": -0.2, "magnetic_order": "none", "vCPU_hours": 1.0, "longest_run": "Our DFT code, r²SCANh single point (2 atoms, 1,024 k-points, spin-polarised): 77 s on 16 vCPUs (AMD EPYC)", "notes_on_the_results": {"notes": ["Its formation energy is from hcp Lu (space group P6_3/mmc, ferromagnetic in the lowest state that our search found in r²SCANh, unlike the real metal) and fcc Pd (space group Fm-3m, ferromagnetic in the lowest state that our search found in r²SCANh, unlike the real metal)."]}}], "the RPA": [{"method": "RPA", "program": "VASP 6.6.1", "structure_from": "r²SCAN", "uncertainty_of_the_calculation": {"formation energy": 0.21, "cohesive energy": 0.25}, "notes": ["The RPA's orbitals, r²SCAN's and not PBEsol's, were chosen here partly because they matched measured energies and volumes slightly better, in tests that may have included this crystal."], "values": {"formation energy": -0.93, "cohesive energy": 4.75}}]}, "without_a_value": [{"methods": ["revTPSS in VASP"], "why": "Our set-up doesn't run it."}, {"methods": ["r²SCAN-L in VASP"], "why": "Our set-up doesn't run it."}, {"methods": ["AFQMC on cohesion, on r²SCAN in our DFT code"], "why": "Our set-up doesn't run it: This set-up of AFQMC has no energy for a free atom of Lu or Pd."}, {"methods": ["diffusion Monte Carlo on cohesion, on r²SCAN in our DFT code"], "why": "Our set-up doesn't run it: This tool has no energy for a free atom of Lu."}]}